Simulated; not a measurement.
{"formula": "Mn2O3", "space_group": "Pbca", "property": "relaxed structure and ground state", "method": {"name": "vdW-DF2", "program": "VASP 6.6.1", "in_general": "The crystal is relaxed with density functional theory in VASP, a plane-wave PAW code, using vdW-DF2, a nonlocal van der Waals functional, with spin. DFT starts from a learned potential's guess (PET-MAD or PET-OMat) where that lies near the starting structure, and from the starting structure too where the guess goes far. A few collinear magnetic orders are tried wherever a moment survives, and the relaxation keeps the starting symmetry unless such an order lowers it. All this is at 0 K, for perfectly ordered crystals, without zero-point energy, spin–orbit coupling or a Hubbard U. VASP gives the energies, forces and stresses, and our own optimiser moves the atoms and the cell, with the stress corrected for the finite cutoff.", "caveats": ["This functional's exchange is a GGA's, which makes a magnetic insulator's gap far too narrow, or closes it. In our test rev-vdW-DF2 gave NiCl₂ 1.0 eV, where HSE06 gave 4.2.", "The ground state's runs didn't search the filling of the open d or f shell, so a state of lower energy, perhaps with a gap, may have been missed."]}, "notes": ["This functional's exchange is a GGA's, which makes a magnetic insulator's gap far too narrow, or closes it. In our test rev-vdW-DF2 gave NiCl₂ 1.0 eV, where HSE06 gave 4.2."], "values": {"volume_Å3_per_atom": 11.25, "density_g_per_cm3": 4.66, "formation_energy_eV_per_atom": -1.977, "band_gap_eV": 0.0, "magnetic_order": "ferrimagnetic", "net_spin_moment_μB_per_formula_unit": 4.0, "largest_atomic_spin_moment_μB": 3.27}, "structure": {"cell": {"a": 9.656, "b": 9.657, "c": 9.653}, "sites": [["Mn", "4a", 0, 0, 0], ["Mn", "4b", 0, 0, 0.5], ["Mn", "8c", 0.003, 0.2489, 0.2161], ["Mn", "8c", 0.2159, 0.0006, 0.7511], ["Mn", "8c", 0.2477, 0.716, 0.0024], ["O", "8c", 0.0816, 0.6268, 0.1468], ["O", "8c", 0.0838, 0.1276, 0.855], ["O", "8c", 0.1251, 0.6454, 0.4186], ["O", "8c", 0.1298, 0.1466, 0.5846], ["O", "8c", 0.1446, 0.5825, 0.8744], ["O", "8c", 0.1476, 0.0836, 0.1295]], "relaxed_in": "vdW-DF2", "starting_structure": "a measured one from the Crystallography Open Database", "before_relaxation": {"space_group": "Pbca", "cell": {"a": 9.405, "b": 9.423, "c": 9.416}, "sites": [["Mn", "4a", 0, 0, 0], ["Mn", "4b", 0, 0, 0.5], ["Mn", "8c", 0.0059, 0.2475, 0.2152], ["Mn", "8c", 0.2147, 0.0013, 0.753], ["Mn", "8c", 0.2456, 0.7149, 0.0046], ["O", "8c", 0.0805, 0.6276, 0.1492], ["O", "8c", 0.0851, 0.1299, 0.8557], ["O", "8c", 0.1241, 0.6469, 0.4196], ["O", "8c", 0.1343, 0.1471, 0.5869], ["O", "8c", 0.1443, 0.5824, 0.8745], ["O", "8c", 0.1503, 0.0847, 0.133]]}}, "measured": ["Measured at an unlisted temperature: a = 9.405 Å, b = 9.423 Å and c = 9.416 Å (Geller, Acta Crystallographica B, 1971; COD 9007520). The relaxed volume is 7.9% larger. In the measured cell, the relaxed fractional coordinates put every atom within 0.05 Å of its measured place."], "notes_on_the_results": {"notes": ["Relaxed Mn₂O₃: space group Pbca, which is within 0.1 Å of space group Ia-3, 80 atoms in the primitive cell, 11.25 Å³ per atom, 4.66 g/cm³", "Neighbours: Mn1 and Mn2 have 6 O at 2.01 to 2.06 Å [MnO₆ octahedron, angles 84 to 96°]. Mn3 and Mn4 have 6 O at 1.94 to 2.33 Å. Mn5 has 6 O (4 at 1.95 to 2.04 and 2 at 2.29 to 2.32 Å). O1, O4 and O6 have 4 Mn at 1.94 to 2.29 Å. O2, O3 and O5 have 4 Mn (3 at 1.96 to 2.05 and 1 at 2.32 to 2.33 Å). The shortest Mn–Mn distance is 3.17 Å.", "Formation energy: −1.977 eV per atom, from antiferromagnetic γ-Mn (space group I4/mmm, not its usual form) and O₂ molecules.", "Magnetism: undecided, since a doubled cell would be over our limit of 80 atoms, and so no order that alternates from cell to cell was tried. The results here are for the lowest order that was found without doubling the cell, which is ferrimagnetic, with a net moment of 4.00 μB per formula unit (μ₀M = 0.828 T). Spins are opposed in all of the Mn2–Mn5 pairs at 3.17 Å and in none of the Mn1–Mn4 pairs at 3.18 Å. The moments within atomic spheres, whose radii are about 0.4 of each atom's shortest bond and so grow with it, are Mn1 3.18, Mn2 3.19, Mn3 3.25, Mn4 3.27, Mn5 −3.01, O3 0.06, O4 0.06, O5 0.06, O6 0.07 μB.", "This is the lowest state found from 13 collinear starts. On the structure relaxed from parallel spins, rougher runs with fewer k-points give the states these energies in meV per Mn, by the share of pairs that are opposed: this order (all of Mn2–Mn5 at 3.17 Å, none of Mn1–Mn4 at 3.18 Å, none of Mn1–Mn3 at 3.18 Å, all of Mn3–Mn5 at 3.19 Å, none of Mn3–Mn4 at 3.19 Å, all of Mn1–Mn5 at 3.64 Å, none of Mn2–Mn3 at 3.65 Å and all of Mn2–Mn5 at 3.67 Å), −24; none of Mn2–Mn5 at 3.17 Å, none of Mn1–Mn4 at 3.18 Å, none of Mn1–Mn3 at 3.18 Å, all of Mn3–Mn5 at 3.19 Å, none of Mn3–Mn4 at 3.19 Å, all of Mn1–Mn5 at 3.64 Å, all of Mn2–Mn3 at 3.65 Å and none of Mn2–Mn5 at 3.67 Å, −16.0; all of Mn2–Mn5 at 3.17 Å, none of Mn1–Mn4 at 3.18 Å, none of Mn1–Mn3 at 3.18 Å, all of Mn3–Mn5 at 3.19 Å, all of Mn3–Mn4 at 3.19 Å, none of Mn1–Mn5 at 3.64 Å, none of Mn2–Mn3 at 3.65 Å and none of Mn2–Mn5 at 3.67 Å, −11.7; parallel, 0. With the full k-points, this state lies 25 meV per Mn below parallel spins. Relaxing this state failed or led to another, so its structure is not its own minimum. The list leaves out further states, from −11.4 up.", "Band gap (vdW-DF2): none, or under 0.05 eV, as the valence and conduction bands touch or nearly do. The density of states at the Fermi level, averaged over about 0.1 eV, is 0.34 per eV per atom. Its spin polarisation is 85%, in favour of the majority spin. It is on the verge of being a half-metal, and isn't counted as one: the minority spin has a gap of 0.54 eV, with the Fermi level within 0.05 eV of its upper edge."]}, "run_times": {"this_calculation": ["The learned potential PET-OMat, first guess at the structure, which DFT may not use (80 atoms): 12 s on 4 vCPUs (Intel Xeon).", "VASP, vdW-DF2 single point, 17 runs (80 atoms, spin-polarised): from 32 min (3×3×3 k-mesh, light settings) to 2.8 h (54 k-points) on 32 vCPUs, summing to 16 h.", "The learned potential PET-OMat, finite-difference Hessian to precondition DFT's relaxation, 5 runs (80 atoms): 21 to 31 s each on 4 vCPUs, summing to 2.2 min.", "VASP, vdW-DF2 relaxation, 2 runs (80 atoms, spin-polarised): 5.2 h (3×3×3 k-mesh, 7 steps) and 6.4 h (54 k-points, 5 steps) on 32 vCPUs (AMD EPYC).", "VASP, vdW-DF2 relaxation, unfinished, 3 runs (80 atoms, 3×3×3 k-mesh, spin-polarised): 10 h each on 32 vCPUs, summing to 30 h.", "VASP, vdW-DF2 single point with band energies (80 atoms, 54 k-points, bands at 39 k-points, spin-polarised): 4.3 h on 32 vCPUs (AMD EPYC).", "Together these used 1973 vCPU-hours."]}}